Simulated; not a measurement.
{"formula": "Li2PtF6", "space_group": "P4_2/mnm", "property": "electronic permittivity and Born charges", "method": {"name": "HSE06 perturbation theory, with the ions held, on the structure from r²SCAN", "program": "dft", "known_error": "In our tests of HSE06 on 19 crystals without moments, the electronic permittivity was typically 2% from the measured one, and at worst 35% too low."}, "notes": ["The indices and the reflectance, at normal incidence, hold well below the gap and above the vibrations, and the polarisability is by Clausius and Mossotti's relation. A single permittivity is a mean over directions, and the single index and the reflectance follow from the mean electronic permittivity. The principal indices are listed lowest first, and the birefringence is their spread.", "Tensors have x along a and y in the plane of a and b, and a Born tensor is that of the atom at its site's listed position, with a row for each direction of the field. An element's sites are numbered in the structure's order.", "The structure's stability wasn't tested in HSE06.", "The values leave out spin–orbit coupling.", "The remaining notes are on the crystal's structure and ground state.", "In our tests on compounds of Rh, Ir, Pd, Pt or Au with oxygen or a halogen, the gap in r²SCAN was typically 30 to 50% narrower than HSE06's, which may itself be too wide.", "With spin–orbit coupling a gap in r²SCAN is usually too narrow, so it needn't be nearer the real one than the gap without."], "values": {"electronic_permittivity": 2.47, "refractive_index": 1.57, "principal_refractive_indices": [1.554, 1.554, 1.606], "birefringence": 0.051, "reflectance_below_the_gap": 0.049, "electronic_polarisability_Å3_per_formula_unit": 7.65, "electronic_permittivity_tensor": [[2.42, 0, 0], [0, 2.42, 0], [0, 0, 2.58]], "born_charges_e": [{"site": "Li", "mean": 1.21, "tensor": [[1.19, 0.09, 0], [0.09, 1.19, 0], [0, 0, 1.24]]}, {"site": "Pt", "mean": 3.16, "tensor": [[3.02, 0.26, 0], [0.26, 3.02, 0], [0, 0, 3.45]]}, {"site": "F1", "mean": -0.95, "tensor": [[-1.17, -0.69, 0], [-0.69, -1.17, 0], [0, 0, -0.51]]}, {"site": "F2", "mean": -0.92, "tensor": [[-0.76, -0.31, -0.39], [-0.31, -0.76, -0.39], [-0.39, -0.39, -1.23]]}]}, "measured": ["Measured: refractive index 1.61 (single crystal, middle principal value).", "Measured: refractive index 1.566 (single crystal, least principal value)."], "structure": {"cell": {"a": 4.625, "c": 9.115}, "sites": [["Li", "4e", 0, 0, 0.3366], ["Pt", "2a", 0, 0, 0], ["F", "4f", 0.2973, 0.2973, 0], ["F", "8j", 0.3063, 0.3063, 0.3379]], "relaxed_in": "r²SCAN", "starting_structure": "a measured one from the Crystallography Open Database"}, "ground_state": {"method": "r²SCAN", "program": "dft", "energy_above_hull_meV_per_atom": 0, "magnetic_order": "none"}, "run_times": {"this_property": ["HSE06 single point (18 atoms, 16 k-points): 9 s on 16 vCPUs (AMD EPYC).", "HSE06 DFPT permittivity and Born charges with their ground state (18 atoms, 16 k-points, further k-points of its own for the field's response): 46 s on 16 vCPUs (AMD EPYC).", "Together these used 15 vCPU-minutes."]}}